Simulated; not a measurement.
{"series": "The ions of Ir(allyl)(CO)ₙ, in the gas", "what_changes": "the number of CO ligands, n", "about": "These values are gathered from the members' own records, and the series may have further members that aren't given here. A pair of members is compared in the methods that have both. The methods disagree on it if two put it in opposite orders, each by more than any stated margin, and it's otherwise too close to tell if one is within that margin. Signs are counted likewise. A percentage is null where the mean size is within the margin. Agreement between methods doesn't show that they're right.", "quantities": [{"quantity": "the vertical ionisation energy, in eV", "methods_and_checks": ["Single points in PySCF, in a triple-zeta basis with diffuse functions (quadruple zeta for CCSD(T)), on ωB97X-D3(BJ) structures, with a shared spin–orbit shift and, unless the value is vertical, zero-point energy. A member may never have been made. The check that follows covers only the members that are marked as within it. On 24 measured vertical ionisation energies of transition metals' compounds (d⁰ and d¹⁰ halides and oxides, metallocenes and two carbonyls), ωB97M-V is off by a mean of 0.22 eV (2.3%), which passes the limit of 5% that was set beforehand, as do its trends."], "members": [{"member": "Ir(allyl)", "ωB97M-V": 6.92, "PBE0-D3(BJ)": 6.96, "r²SCAN-D4": 7.02, "B2GP-PLYP-D3(BJ)": 7.15, "CCSD(T)": 7.17}, {"member": "Ir(allyl)(CO)", "ωB97M-V": 7.49, "PBE0-D3(BJ)": 7.59, "r²SCAN-D4": 7.66, "B2GP-PLYP-D3(BJ)": 7.8, "CCSD(T)": 7.76}, {"member": "Ir(allyl)(CO)2", "ωB97M-V": 8.02, "PBE0-D3(BJ)": 8.13, "r²SCAN-D4": 8.22, "B2GP-PLYP-D3(BJ)": 8.37, "CCSD(T)": 8.27}, {"member": "Ir(allyl)(CO)3", "ωB97M-V": 8.13, "PBE0-D3(BJ)": 8.2, "r²SCAN-D4": 8.21, "B2GP-PLYP-D3(BJ)": 8.36}], "agreement": {"margin": 0.05, "all methods": {"on_each_member's_sign": {"agree": 4, "disagree": 0}, "on_each_pair's_order": {"agree": 5, "disagree": 0, "too_close_to_tell": 1}}, "PBE0-D3(BJ) against ωB97M-V": {"on_each_member's_sign": {"agree": 4, "disagree": 0}, "on_each_pair's_order": {"agree": 6, "disagree": 0}, "mean_difference": 0.08, "mean_absolute_difference_as_percent_of_the_mean_size": 1.0, "mean_absolute_difference_in_changes_between_members_as_percent_of_their_mean_size": 5.8}, "r²SCAN-D4 against ωB97M-V": {"on_each_member's_sign": {"agree": 4, "disagree": 0}, "on_each_pair's_order": {"agree": 5, "disagree": 0, "too_close_to_tell": 1}, "mean_difference": 0.138, "mean_absolute_difference_as_percent_of_the_mean_size": 1.8, "mean_absolute_difference_in_changes_between_members_as_percent_of_their_mean_size": 10.3}, "B2GP-PLYP-D3(BJ) against ωB97M-V": {"on_each_member's_sign": {"agree": 4, "disagree": 0}, "on_each_pair's_order": {"agree": 5, "disagree": 0, "too_close_to_tell": 1}, "mean_difference": 0.28, "mean_absolute_difference_as_percent_of_the_mean_size": 3.7, "mean_absolute_difference_in_changes_between_members_as_percent_of_their_mean_size": 10.6}, "CCSD(T) against ωB97M-V": {"on_each_member's_sign": {"agree": 3, "disagree": 0}, "on_each_pair's_order": {"agree": 3, "disagree": 0}, "mean_difference": 0.257, "mean_absolute_difference_as_percent_of_the_mean_size": 3.4, "mean_absolute_difference_in_changes_between_members_as_percent_of_their_mean_size": 1.8}}}, {"quantity": "the adiabatic ionisation energy, in eV", "methods_and_checks": ["Single points in PySCF, in a triple-zeta basis with diffuse functions (quadruple zeta for CCSD(T)), on ωB97X-D3(BJ) structures, with a shared spin–orbit shift and, unless the value is vertical, zero-point energy. A member may never have been made. Each ion has the lowest form that any start reached. Other isomers weren't searched for, and may lie lower. The check that follows covers only the members that are marked as within it. On 23 measured adiabatic ionisation energies of transition metals' compounds (small oxides, carbonyls, Cp compounds and three monofluorides), ωB97M-V is off by a mean of 0.22 eV (2.9%), which passes the limit of 5% that was set beforehand, as do its trends."], "members": [{"member": "Ir(allyl)", "ωB97M-V": 6.85, "PBE0-D3(BJ)": 6.94, "r²SCAN-D4": 7.0, "B2GP-PLYP-D3(BJ)": 7.11, "CCSD(T)": 7.12}, {"member": "Ir(allyl)(CO)", "ωB97M-V": 7.28, "PBE0-D3(BJ)": 7.45, "r²SCAN-D4": 7.55, "B2GP-PLYP-D3(BJ)": 7.65, "CCSD(T)": 7.57}, {"member": "Ir(allyl)(CO)2", "ωB97M-V": 7.83, "PBE0-D3(BJ)": 8.04, "r²SCAN-D4": 8.17, "B2GP-PLYP-D3(BJ)": 8.26, "CCSD(T)": 8.13}, {"member": "Ir(allyl)(CO)3", "ωB97M-V": 7.46, "PBE0-D3(BJ)": 7.61, "r²SCAN-D4": 7.69, "B2GP-PLYP-D3(BJ)": 7.76}], "agreement": {"margin": 0.05, "all methods": {"on_each_member's_sign": {"agree": 4, "disagree": 0}, "on_each_pair's_order": {"agree": 6, "disagree": 0}}, "PBE0-D3(BJ) against ωB97M-V": {"on_each_member's_sign": {"agree": 4, "disagree": 0}, "on_each_pair's_order": {"agree": 6, "disagree": 0}, "mean_difference": 0.155, "mean_absolute_difference_as_percent_of_the_mean_size": 2.1, "mean_absolute_difference_in_changes_between_members_as_percent_of_their_mean_size": 12.2}, "r²SCAN-D4 against ωB97M-V": {"on_each_member's_sign": {"agree": 4, "disagree": 0}, "on_each_pair's_order": {"agree": 6, "disagree": 0}, "mean_difference": 0.248, "mean_absolute_difference_as_percent_of_the_mean_size": 3.4, "mean_absolute_difference_in_changes_between_members_as_percent_of_their_mean_size": 19.6}, "B2GP-PLYP-D3(BJ) against ωB97M-V": {"on_each_member's_sign": {"agree": 4, "disagree": 0}, "on_each_pair's_order": {"agree": 6, "disagree": 0}, "mean_difference": 0.34, "mean_absolute_difference_as_percent_of_the_mean_size": 4.6, "mean_absolute_difference_in_changes_between_members_as_percent_of_their_mean_size": 18.6}, "CCSD(T) against ωB97M-V": {"on_each_member's_sign": {"agree": 3, "disagree": 0}, "on_each_pair's_order": {"agree": 3, "disagree": 0}, "mean_difference": 0.287, "mean_absolute_difference_as_percent_of_the_mean_size": 3.9, "mean_absolute_difference_in_changes_between_members_as_percent_of_their_mean_size": 3.1}}}, {"quantity": "the adiabatic electron affinity, in eV", "methods_and_checks": ["Single points in PySCF, in a triple-zeta basis with diffuse functions (quadruple zeta for CCSD(T)), on ωB97X-D3(BJ) structures, with a shared spin–orbit shift and, unless the value is vertical, zero-point energy. A member may never have been made. Each ion has the lowest form that any start reached. Other isomers weren't searched for, and may lie lower. The check that follows covers only the members that are marked as within it. On 36 measured adiabatic electron affinities of transition metals' compounds (mostly oxides and carbonyls, with only two halides), ωB97M-V is off by a mean of 0.20 eV (9.8%), which passes the limit of 12% that was set beforehand, as do its trends."], "members": [{"member": "Ir(allyl)", "ωB97M-V": 0.65, "PBE0-D3(BJ)": 0.75, "r²SCAN-D4": 0.85, "B2GP-PLYP-D3(BJ)": 0.73, "CCSD(T)": 0.8}, {"member": "Ir(allyl)(CO)", "ωB97M-V": 1.15, "PBE0-D3(BJ)": 1.22, "r²SCAN-D4": 1.35, "B2GP-PLYP-D3(BJ)": 1.25, "CCSD(T)": 1.25}, {"member": "Ir(allyl)(CO)2", "ωB97M-V": 0.55, "PBE0-D3(BJ)": 0.7, "r²SCAN-D4": 0.8, "B2GP-PLYP-D3(BJ)": 0.61, "CCSD(T)": 0.62}, {"member": "Ir(allyl)(CO)3", "note": "Ir(allyl)(CO)3⁻ has 1 stretched or broken Ir–C bond (4.01 Å). So this value isn't comparable with an intact ion's.", "ωB97M-V": 0.65, "PBE0-D3(BJ)": 0.81, "r²SCAN-D4": 0.93, "B2GP-PLYP-D3(BJ)": 0.62}], "agreement": {"margin": 0.05, "all methods": {"on_each_member's_sign": {"agree": 4, "disagree": 0}, "on_each_pair's_order": {"agree": 3, "disagree": 1, "too_close_to_tell": 2}}, "PBE0-D3(BJ) against ωB97M-V": {"on_each_member's_sign": {"agree": 4, "disagree": 0}, "on_each_pair's_order": {"agree": 4, "disagree": 0, "too_close_to_tell": 2}, "mean_difference": 0.12, "mean_absolute_difference_as_percent_of_the_mean_size": 16.0, "mean_absolute_difference_in_changes_between_members_as_percent_of_their_mean_size": 17.8}, "r²SCAN-D4 against ωB97M-V": {"on_each_member's_sign": {"agree": 4, "disagree": 0}, "on_each_pair's_order": {"agree": 4, "disagree": 0, "too_close_to_tell": 2}, "mean_difference": 0.233, "mean_absolute_difference_as_percent_of_the_mean_size": 31.0, "mean_absolute_difference_in_changes_between_members_as_percent_of_their_mean_size": 16.1}, "B2GP-PLYP-D3(BJ) against ωB97M-V": {"on_each_member's_sign": {"agree": 4, "disagree": 0}, "on_each_pair's_order": {"agree": 4, "disagree": 0, "too_close_to_tell": 2}, "mean_difference": 0.0525, "mean_absolute_difference_as_percent_of_the_mean_size": 9.0, "mean_absolute_difference_in_changes_between_members_as_percent_of_their_mean_size": 22.8}, "CCSD(T) against ωB97M-V": {"on_each_member's_sign": {"agree": 3, "disagree": 0}, "on_each_pair's_order": {"agree": 3, "disagree": 0}, "mean_difference": 0.107, "mean_absolute_difference_as_percent_of_the_mean_size": 13.6, "mean_absolute_difference_in_changes_between_members_as_percent_of_their_mean_size": 13.3}}}, {"quantity": "the peak of the total cross section for ionisation by electrons, in Å²", "methods_and_checks": ["The binary-encounter-Bethe (BEB) model, on PySCF's Hartree–Fock orbitals with its threshold moved to DFT's ionisation energy, or on G₀W₀'s levels from ωB97X-D3(BJ). Both have core potentials beyond Ne. On 1 measured peak cross section of a transition metal's compound, BEB on Hartree–Fock's levels is off by 0.30 Å² (2.0%), but that is too few to judge."], "members": [{"member": "Ir(allyl)", "BEB on Hartree–Fock's levels": 15.8, "BEB on G₀W₀'s levels": 18.2}, {"member": "Ir(allyl)(CO)", "BEB on Hartree–Fock's levels": 16.8, "BEB on G₀W₀'s levels": 19.5}, {"member": "Ir(allyl)(CO)2", "BEB on Hartree–Fock's levels": 18.2, "BEB on G₀W₀'s levels": 21.3}, {"member": "Ir(allyl)(CO)3", "BEB on Hartree–Fock's levels": 19.9, "BEB on G₀W₀'s levels": 23.6}], "agreement": {"BEB on G₀W₀'s levels against BEB on Hartree–Fock's levels": {"on_each_member's_sign": {"agree": 4, "disagree": 0}, "on_each_pair's_order": {"agree": 6, "disagree": 0}, "mean_difference": 2.98, "mean_absolute_difference_as_percent_of_the_mean_size": 16.8, "mean_absolute_difference_in_changes_between_members_as_percent_of_their_mean_size": 31.4}}}, {"quantity": "the mean static electronic polarisability, in Å³", "methods_and_checks": ["ωB97M-V without its VV10 term, in PySCF, with all electrons in x2c-TZVPPall and diffuse functions. The polarisability is the electronic part alone, from the dipole in small static fields. The check that follows covers only the members that are marked as within it. On 16 measured polarisabilities (of hydrides, halides, three metallocenes and OsO4), ωB97M-V is off by a mean of 0.31 Å³ (3.6%), which passes the limit of 6% that was set beforehand, as do its trends."], "members": [{"member": "Ir(allyl)", "ωB97M-V": 11.1}, {"member": "Ir(allyl)(CO)", "ωB97M-V": 13.4}, {"member": "Ir(allyl)(CO)2", "ωB97M-V": 15.4}, {"member": "Ir(allyl)(CO)3", "ωB97M-V": 17.4}]}]}